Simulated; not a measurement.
{"formula": "Ca4MnTa3N8", "space_group": "R-3m", "property": "magnetocrystalline anisotropy and orbital moments", "method": {"name": "r²SCAN with spin–orbit coupling, in the projected form, by second variation, summed by tetrahedra", "program": "dft", "known_error": "On 20 ferromagnetic metals in our tests, given their measured structures and orders, it had the measured easy direction for 16 and the anisotropy constant within a factor of two for 10, but another order can reverse its sign. r²SCAN has no unique form for spins that can tilt. On 60 random magnets with small cells, in the DFT code but with smearing, older PAW data and coarser k-meshes, the spin–orbit part in its multicollinear form, which we trust less, differed from the projected form's by a median of 21%, and had the other sign for 6. In the projected form, second variation came within 10% of self-consistent runs for 56 of the 58 of those that had both."}, "notes": ["With so heavy an element, second variation can be a third off a self-consistent result.", "The anisotropy is for 0 K, and includes the dipolar energy. We haven't tested the orbital moments against measurements.", "The remaining notes are on the crystal's structure and ground state.", "r²SCAN can give a metal moments that are too large, or that the real one lacks, and can choose the wrong order."], "caution": "The crystal's structure or ground state is in some doubt; see the notes after the results.", "values": {"anisotropy_constant_MJ_per_m3": -0.23, "anisotropy_energy_meV_per_magnetic_atom": -0.28, "easy_plane_at_right_angles_to": "c", "direction_is_clear_of_the_k_point_error": true, "field_that_turns_it_out_of_the_plane_T": 2.1, "spin_magnetisation_T": 0.28, "orbital_moments_μB": {"spins along c": {"Mn": -0.001, "Ta": -0.002}, "spins along [210]": {"Mn": -0.007, "Ta": -0.005}}}, "structure": {"cell": {"a": 6.384, "c": 16.479}, "sites": [["Ca", "3a", 0, 0, 0], ["Ca", "9e", 0.5, 0, 0], ["Mn", "3b", 0, 0, 0.5], ["Ta", "9d", 0.5, 0, 0.5], ["N", "6c", 0, 0, 0.2376], ["N", "18h", 0.1589, 0.8411, 0.097]], "relaxed_in": "r²SCAN", "starting_structure": "a calculated one from the Alexandria database"}, "ground_state": {"method": "r²SCAN", "program": "dft", "energy_above_hull_meV_per_atom": 40, "magnetic_order": "ferromagnetic"}, "notes_on_the_results": {"notes": ["Spin–orbit coupling is added to the collinear state by second variation. In r²SCAN the spin moments within atomic spheres are Mn 3.93 μB.", "The spins lie in the plane at right angles to c. Along c they cost 0.281 meV per magnetic atom more, so K = −0.233 MJ/m³, to within about 0.007 from the k-points and how they are summed. The order has less symmetry than the crystal, and these directions are for one of its domains.", "In meV per magnetic atom, the energy along [210] less that along c is made of −0.262 from spin–orbit coupling in second variation with smearing, −0.012 from removing the smearing and −0.007 from the dipolar fields between the atoms (without a sample's shape). Half the change in each element's spin–orbit energy is Ca +0.001, Mn −0.172, Ta −0.099, N +0.005. That splits what two elements cause together equally between them, and would add up to the first part if second order were exact.", "Orbital moments are means over a site's atoms, projected on orthogonalised (Löwdin) atomic orbitals, in second variation, and positive where parallel to the atom's spin.", "It counts as an easy plane, so no magnetic hardness is given.", "The dipolar part is summed over the spin density of the run without spin–orbit coupling. It leaves out each atom's field on itself, taking an atom to be all the points that lie nearest to it. With touching spheres as the atoms, it would be −0.001 meV per magnetic atom, in place of −0.007.", "In its projected form, r²SCAN sees the spin density only along the direction that is being tested, so a tilt of the spins away from that direction has no exchange field.", "The finest k-mesh has 1,536 points. The directions' energies are summed on it by tetrahedra, which have no smearing but converge more slowly with the k-mesh. The density, the spin and orbital moments and the elements' shares have a Gaussian smearing of 0.1 eV. The PAW data and the cutoff, of 561 eV, are the defaults of the DFT code.", "The remaining notes are on the crystal's structure and ground state.", "Without a U, r²SCAN may turn an insulating nitride with moments into a metal: in our tests HSE06 opened a gap of over 0.3 eV in 12 of 40 such metals."]}, "run_times": {"this_property": ["r²SCAN single point (16 atoms, 192 k-points, spin-polarised): 36 s on 4 vCPUs (Intel Xeon).", "NumPy and SciPy, dipolar sum over the spin density: 7 s on 4 vCPUs (Intel Xeon).", "r²SCAN single point with force-theorem magnetic anisotropy, continued from the converged state (16 atoms, 192 k-points, 1,536-point k-mesh for the non-self-consistent bands, spin-polarised): 9.7 min on 4 vCPUs (Intel Xeon).", "Together these used 41 vCPU-minutes."]}}